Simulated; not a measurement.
{"formula": "Pd4Pt3In", "space_group": "C2/m", "property": "plasma frequency and Fermi velocity", "method": {"name": "r²SCAN", "program": "The DFT code and BoltzTraP2 26.3.1", "known_error": "In our tests on 28 metals, its plasma frequencies missed the measured ones by 13% in the median and were mostly too high, most of all in the magnets Fe and FeSn, at 1.7 and 2.6 times the measured."}, "notes": ["The sums over the Fermi surface are at 300 K, without spin–orbit coupling. The plasma frequency is Drude's, unscreened. All electrons are taken to have one mean free path λ, which isn't calculated. Correlations that make electrons heavier are left out."], "caution": "Some of these results are doubtful; see the notes after them.", "structure": {"cell": {"a": 8.751, "b": 3.994, "c": 8.023, "beta": 117.48}, "sites": [["Pd", "4i", 0.2489, 0, 0.8756], ["Pd", "4i", 0.2494, 0, 0.3718], ["Pt", "2a", 0, 0, 0], ["Pt", "4i", 0.4993, 0, 0.7543], ["In", "2c", 0, 0, 0.5]], "relaxed_in": "r²SCAN", "starting_structure": "a calculated one from the Alexandria database"}, "values": {"plasma_frequency_eV": 3.91, "rms_fermi_velocity_1e5_m_per_s": 2.92, "resistivity_times_mean_free_path_1e-16_ohm_m2": 11.2, "lowest_plasma_frequency_eV": 3.64, "highest_plasma_frequency_eV": 4.07, "resistivity_times_mean_free_path_along_best_axis_1e-16_ohm_m2": 10.3, "resistivity_times_mean_free_path_along_worst_axis_1e-16_ohm_m2": 13.1}, "ground_state": {"method": "r²SCAN", "program": "dft", "energy_above_hull_meV_per_atom": 30, "magnetic_order": "none"}, "notes_on_the_results": {"notes": ["The plasma frequency is 4.07 eV along b, 4.00 at 18° from c and 3.64 at 18° from the normal to the bc plane, with a root mean square of 3.91. On their own k-mesh, these sums have 1.06 states per eV and atom at the Fermi level.", "The resistivity times λ is 10.3 × 10⁻¹⁶ Ω m² along b, 10.7 at 8° from c and 13.1 at 8° from the normal to the bc plane, with a harmonic mean of 11.2.", "A check of the slopes at some points suggests that the interpolation makes the plasma frequency about 4% too low."]}, "run_times": {"this_property": ["r²SCAN single point with band energies, 22 runs (8 atoms, 400 k-points): from 10 s (bands at 163 k-points) to 26 s (bands at 1,049 k-points) on 16 vCPUs, summing to 7.1 min.", "BoltzTraP2, band interpolation and Boltzmann transport, 3 runs (8 atoms, 9 bands): from 10 s (163 irreducible k-points) to 13 s (1,363 irreducible k-points) on 4 vCPUs (AMD EPYC), summing to 33 s.", "BoltzTraP2, band interpolation and Boltzmann transport, 2 runs (8 atoms, 9 bands): 36 s (3,727 irreducible k-points) and 5.2 min (10,488 irreducible k-points) on 32 vCPUs (AMD EPYC).", "Together these used 5.0 vCPU-hours."]}}